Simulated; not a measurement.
{"formula": "Cd2Ge2As3P", "space_group": "C2", "property": "point defect", "of": {"defect": "P vacancy"}, "method": {"name": "r²SCAN+rVV10 supercell at one k-point, searched from several starting structures in PBEsol, corrected for its size, and set against HSE06's band edges", "program": "VASP 6.6.1, with our DFT code for the band edges and the permittivity, and pydefect 0.10.1 for the correction", "known_error": "Seven anion vacancies' levels were 0.6 eV from measured ones on average; formation energies were 0.5 eV off for Schottky and Frenkel pairs, nearly all in halides, and a like calculation of neutral oxygen vacancies was 0.8 eV off."}, "caution": "Some of these results are doubtful; see the notes after them.", "structure": {"cell": {"a": 12.538, "b": 5.921, "c": 5.879, "beta": 117.47}, "sites": [["Cd", "4c", 0.1205, 0, 0.8608], ["Ge", "4c", 0.1236, 0.5125, 0.3781], ["As", "2a", 0, 0.2878, 0], ["As", "4c", 0.2505, 0.2608, 0.7244], ["P", "2b", 0, 0.7225, 0.5]], "relaxed_in": "r²SCAN+rVV10", "starting_structure": "a calculated one from the Open Quantum Materials Database"}, "values": {"host_band_gap_eV": 0.82, "stable_charges": [0, -1], "transition_levels": [{"charges": "0/-1", "above_valence_band_eV": 0.32, "below_conduction_band_eV": 0.49}], "formation_energy_with_fermi_level_at_valence_band_top_eV": {"0": 1.69, "-1": 2.01, "-2": 3.19, "-3": 4.6}, "formation_energy_with_fermi_level_in_mid_gap_eV": 1.61, "growth_for_these_energies": {"favours_the_defect": "most", "chemical_potentials_from_elements_at_0_K_eV": {"P": -0.26}, "in_equilibrium_with": ["elemental Ge", "solid CdGeAs₂ from the Materials Project", "solid Cd₃As₂ from the Materials Project"]}, "opposite_growth": {"chemical_potentials_from_elements_at_0_K_eV": {"P": -0.09}, "in_equilibrium_with": ["solid CdGeP₂ from the Materials Project", "solid GeAs₂ from the Materials Project", "solid CdP₂ from the Materials Project"], "adds_to_formation_energy_eV": 0.17}, "unpaired_electrons": {"0": 1, "-1": 0}}, "ground_state": {"method": "r²SCAN+rVV10", "program": "our DFT code", "energy_above_hull_meV_per_atom": 2, "magnetic_order": "none"}, "notes_on_the_results": {"notes": ["Charges from +3 to −3 were calculated, in a supercell of 48 atoms whose images lie 10.9 Å apart. There, at one mean-value k-point, away from Γ, VASP relaxed 19 defect structures with PBEsol, and then, with r²SCAN+rVV10, the best at each charge that the defect held. A relaxation stops, often at its first step in the second functional, once it is predicted to gain under 4 meV more in the first or 8 meV in the second, and that gain is counted. One that runs out of steps may have up to 50 meV left. The size correction (after Kumagai and Oba) uses a static permittivity of 13.7 to 14.2 by axis, from our DFT code's perturbation theory with r²SCAN. That functional gives this crystal a direct gap of only 0.45 eV, so the permittivity is a rough one, from a coarse k-mesh that avoids the points of high symmetry.", "Aligned by the mean electrostatic potential, HSE06's valence-band top lies 0.17 eV below r²SCAN+rVV10's, and its conduction-band bottom 0.20 eV above r²SCAN+rVV10's, whose gap is 0.44 eV with the supercell's settings. Unless it is said below, a deep level stays put while those edges move, so its depth changes by that edge's shift.", "No positive state was found to be stable in the gap (though the crossing (+3/0) lies only 0.16 eV inside the valence band). At a charge of 0 the hole has a wide orbital made of the band's own states, so that hole's energy is counted from the valence-band top, and moves with it from r²SCAN to HSE06.", "At a charge of 0, with one unpaired electron and 44% of the atoms' spin on two Ge and three As, its 2 nearest Ge (at first 2.34 Å away) move about 0.2 Å inwards, and its 2 nearest Cd (at first 2.55 Å away) move by 0.3 to 0.8 Å inwards. At a charge of −1, its 2 nearest Ge (at first 2.34 Å away) move about 0.25 Å inwards, and its 2 nearest Cd (at first 2.55 Å away) move about 0.55 Å inwards.", "At a charge of +3 it or the atoms near it can rearrange, but the best such structure that was found misses being stable by 0.48 eV where it comes nearest: its 2 nearest Ge (at first 2.34 Å away) move about 0.45 Å outwards, and its 2 nearest Cd (at first 2.55 Å away) move about 0.4 Å outwards.", "These energies put the crystal 2 meV per atom above its competing phases of other formulas, which is within the functional's error, so it is taken as level with them, which narrows the chemical potentials' range or fixes them.", "The following capture's numbers are only for information, and aren't settled, since a carrier has a wide orbital, which so small a cell confines. At a charge of 0 the defect can capture an electron from the conduction-band bottom, which frees 0.50 eV. The atoms then move, by 6.3 amu^½ Å in mass-weighted distance, and give 0.08 eV to phonons, so the emission peaks at 0.41 eV. Of that relaxation, 0.02 eV is the correction for the cell's size, mostly for the ions' polarisation beyond it. The motion and its forces are only those within the cell. They relax too little within the cell for the phonons' energy to be told from noise, but by a classical estimate the band is 0.16 eV wide at half its height at 300 K. As it came, that energy is 22 meV, for a Huang–Rhys factor of 3.9, which is only for information. The two states' parabolas cross 0.50 eV up, which is the classical barrier to capture without light. Any error in HSE06's gap passes into these energies.", "These further numbers aren't settled. A state at a charge of +1 isn't counted, since a carrier is too loosely held for this method to be trusted on its energy. If it is counted, then by r²SCAN+rVV10's own states, at +3, +1, 0, −1, −2 and −3, (+1/0) lies 0.12 eV above the valence-band top. A carrier in a wide orbital is counted from its band edge there, and moves with it from r²SCAN to HSE06. The energy of so spread a hole depends on the cell. At its one k-point, the perfect crystal's highest filled level lies 0.25 eV below the valence-band top.", "These numbers aren't settled, and are only for information. With the Fermi level at the valence-band top, the formation energy came out at 2.17 eV at a charge of +3.", "The remaining notes are on the crystal's structure and ground state.", "In r²SCAN+rVV10, a gap as narrow as this crystal's is often half the real one, or less."]}, "run_times": {"this_property": ["Our DFT code, r²SCAN single point, 2 runs (8 atoms): 12 s (48 k-points) and 16 s (200 k-points) on 4 vCPUs (Intel Xeon 6975P-C).", "Our DFT code, r²SCAN single point with band energies, 3 runs (8 atoms): from 11 s (135 k-points, bands at 5 k-points) to 31 s (135 k-points, bands at 172 k-points) on 4 vCPUs, summing to 60 s.", "Our DFT code, HSE06 single point with band energies (8 atoms, 75 k-points, bands at 2 k-points): 69 s on 16 vCPUs (AMD EPYC).", "Our DFT code, r²SCAN DFPT permittivity and Born charges with their ground state (8 atoms, 50 k-points): 1.9 min on 16 vCPUs (AMD EPYC).", "Our DFT code, r²SCAN DFPT Γ-point phonons with their ground state (8 atoms, 50 k-points): 13 min on 16 vCPUs (AMD EPYC).", "pydefect, finite-size charge corrections, 23 runs: 2 to 4 s each on 4 vCPUs, summing to 60 s.", "Its runs, timed or not, include those on the perfect crystal, and any on an element, but not those behind its hull of competing phases."]}}